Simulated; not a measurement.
{"formula": "HfCoSb", "space_group": "F-43m", "property": "band gap under pressure", "method": {"name": "r²SCAN, from cells of slightly less and more volume with the shape and atoms relaxed, at 0 K", "program": "dft", "known_error": "In our tests of r²SCAN on nine mostly stiff crystals without moments, the gap's dE/d ln V was on average 1.0 eV from the measured one and its dE/dP 7 meV per GPa, though a soft crystal's error per GPa can be many times that."}, "notes": ["The slopes leave out spin–orbit coupling, which can change them.", "The remaining notes are on the crystal's structure and ground state.", "The gap in r²SCAN is typically 20 to 30% too narrow, by our tests."], "caution": "Some of these results are doubtful; see the notes after them.", "structure": {"cell": {"a": 6.028}, "sites": [["Hf", "4a", 0, 0, 0], ["Co", "4c", 0.25, 0.25, 0.25], ["Sb", "4b", 0.5, 0.5, 0.5]], "relaxed_in": "r²SCAN", "starting_structure": "a calculated one from the Open Quantum Materials Database"}, "values": {"gap_slope_with_pressure_meV_per_GPa": 4.7, "gap_slope_with_log_volume_eV": -0.72, "least_direct_gap_slope_with_log_volume_eV": -2.59, "hydrostatic_bulk_modulus_GPa": 153}, "ground_state": {"method": "r²SCAN", "program": "dft", "energy_above_hull_meV_per_atom": 0, "band_gap_eV": 1.3, "band_gap_with_spin_orbit_eV": 1.27, "magnetic_order": "none"}, "notes_on_the_results": {"notes": ["With 2% less and more volume (steps of 0.02 in ln V), and the shape and atoms relaxed, the pressure changes by +3.19 and −2.92 GPa, which is a bulk modulus of 153 GPa.", "The r²SCAN gap changes by +14 meV when squeezed and by −15 meV when stretched, so dE/d ln V is −0.72 eV and dE/dP is 4.7 meV per GPa.", "The least direct gap changes by +52 meV when squeezed and by −51 meV when stretched, so its dE/d ln V is −2.59 eV and its dE/dP is 16.9 meV per GPa.", "A slope of under 1 eV in the volume is within the method's error, so even its sign is unsure."]}, "run_times": {"this_property": ["r²SCAN relaxation in a fixed cell, 3 runs (3 atoms, 9×9×9 k-mesh, 1 step): 6 to 10 s each on 4 vCPUs (AMD EPYC), summing to 23 s.", "r²SCAN single point with band energies, 3 runs (3 atoms, 6×6×6 k-mesh): from 5 s (bands at 34 k-points) to 6 s (bands at 33 k-points) on 4 vCPUs (AMD EPYC), summing to 17 s.", "Together these used 2.7 vCPU-minutes."]}}